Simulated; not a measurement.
{"formula": "BaNi2In9", "space_group": "P6/mmm", "property": "Bader charges", "method": {"name": "r²SCAN, with Bader's analysis of the density", "program": "our DFT code", "known_error": "In our tests on over 100 crystals, our DFT code's and VASP's mean charges of an element differed by 0.01 e in the median, and by about 0.3 e at most, in perchlorates, where our DFT code's match a calculation with all the electrons."}, "notes": ["Sites are numbered by element in the order of the structure's list, and are given only where an element's atoms differ by 0.05 e or more.", "A Bader charge is not an oxidation state: in a salt it's usually smaller, and in an alloy it also counts how the atoms share the space.", "Our own script averages the atoms' charges, and gives any maximum of the density on a bond between two like atoms of a non-metal or metalloid to those atoms.", "Electrons between the atoms, as in an electride, count as an atom's unless the density has a maximum there."], "structure": {"cell": {"a": 8.74, "c": 4.364}, "sites": [["Ba", "1a", 0, 0, 0], ["Ni", "2c", "1/3", "2/3", 0], ["In", "3f", 0.5, 0, 0], ["In", "6m", 0.2094, 0.4188, 0.5]], "relaxed_in": "r²SCAN", "starting_structure": "a calculated one, made by putting other elements into a structure from the Materials Project or the Crystallography Open Database and relaxing it with the learned potential PET-OMat"}, "values": {"mean_charges_e": {"Ba": 1.27, "Ni": -0.54, "In": -0.02}, "charges_of_unlike_sites_e": {"In1": 0.1, "In2": -0.08}, "mean_basin_volumes_Å3": {"Ba": 31.4, "Ni": 15.6, "In": 25.1}}, "ground_state": {"method": "r²SCAN", "program": "our DFT code", "energy_above_hull_meV_per_atom": 46, "magnetic_order": "none"}, "run_times": {"this_property": ["Our DFT code, r²SCAN single point with Bader charges (12 atoms, 432 k-points): 47 s on 4 vCPUs (AMD EPYC)."]}}